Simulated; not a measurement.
{"formula": "AuCrS4", "space_group": "P2/m", "property": "magnetic ordering temperature, exchange couplings and magnons", "method": {"name": "r²SCAN linear response, with a classical Monte Carlo", "program": "Our DFT code and UppASD 6.0.2"}, "notes": ["The spins are turned slightly, with all the electrons free to relax, and the energy is mapped on E = −Σ J e·e over pairs of unit vectors, so a positive J favours parallel spins.", "The magnons are from linear spin-wave theory without anisotropy.", "The Curie–Weiss temperature is much rougher than an ordering temperature, and can have the wrong sign where couplings compete.", "A coupling's neighbours are the number of such pairs that an atom of its first site has, on average.", "With the same couplings, quantum spins S would have mean-field and Curie–Weiss temperatures (S + 1)/S times as large as these classical ones.", "The values leave out spin–orbit coupling.", "The remaining notes are on the crystal's structure and ground state.", "r²SCAN can choose the wrong magnetic order, or give one to a crystal that really has none."], "caution": "Some of these results are doubtful; see the notes after them.", "structure": {"cell": {"a": 4.74, "b": 3.534, "c": 6.994, "beta": 91.5}, "sites": [["Au", "1a", 0, 0, 0], ["Cr", "1f", 0, 0.5, 0.5], ["S", "2m", 0.3203, 0, 0.4095], ["S", "2n", 0.1964, 0.5, 0.8207]], "relaxed_in": "r²SCAN", "starting_structure": "a guess, made by putting other elements into another crystal's structure, and relaxing or resizing it with learned potentials"}, "values": {"neel_temperature_K": 154, "mean_field_temperature_K": 197, "curie_weiss_temperature_K": -75, "model_keeps_the_order": true, "magnon_bandwidth_meV": 48, "fastest_magnon_speed_km_per_s": 17, "slowest_magnon_speed_km_per_s": 12, "mean_spins_with_what_they_induce_μB": {"Cr": 3.0}, "chief_couplings": [{"pair": "Cr–Cr", "distance_Å": 3.53, "neighbours": 2, "spins": "parallel", "J_meV": 8.9}, {"pair": "Cr–Cr", "distance_Å": 4.74, "neighbours": 2, "spins": "opposed", "J_meV": -0.38}, {"pair": "Cr–Cr", "distance_Å": 5.91, "neighbours": 4, "spins": "opposed", "J_meV": -4.6}, {"pair": "Cr–Cr", "distance_Å": 6.99, "neighbours": 2, "spins": "opposed", "J_meV": 0.47}, {"pair": "Cr–Cr", "distance_Å": 7.07, "neighbours": 2, "spins": "parallel", "J_meV": -0.9}, {"pair": "Cr–Cr", "distance_Å": 7.84, "neighbours": 4, "spins": "opposed", "J_meV": -4.7}]}, "ground_state": {"method": "r²SCAN", "program": "our DFT code", "energy_above_hull_meV_per_atom": 53, "magnetic_order": "antiferromagnetic"}, "repeats": [{"of": "the spins' linear response", "report": ["Exchange couplings from the energies of collinear orders, by VASP with r²SCAN, with the relaxed crystal held. 16 runs were made, in cells of up to 24 atoms. The k-meshes have 24 to 48 points.", "They are fitted to E = −Σ J e·e over pairs of unit vectors, so a positive J favours parallel spins. There are 5 couplings, out to 7.1 Å, which take in those of longer bonds. Of those, 4 are too small to tell from none, and taken as none. The fit misses the energies by 8.5 meV per spin, over a range of 39. The spins are Cr 3.0 μB, by the orders' net moments.", "The chief couplings in meV, each with the first atom's number of such neighbours and how their spins lie: Cr–Cr −5.41 (4 at 5.91 Å, opposed).", "All of one atom's couplings add up to: Cr +21.6 meV. In such a sum each counts as positive where it favours this order. In the model, parallel spins lie 22 meV per spin above this order, with the structure held. A ground state's lead needn't agree, since there parallel spins relax a structure of their own.", "In the model this order is stable against every small turn, so no spiral, canting or other order lies lower.", "In a classical Monte Carlo (UppASD) it orders at 39 K, against 84 K in mean field. In one direction its order has next to no stiffness, since its layers are hardly coupled or since couplings cancel, and a lone layer of such spins never quite orders. So the Monte Carlo's figure is only an estimate: the temperature at which the order spreads across the finite sample that was simulated, or across one of its layers. The real temperature would depend on the anisotropy, which is left out. The Curie–Weiss temperature is −84 K for these classical spins, and would be (S + 1)/S times that for quantum spins S with the same magnons.", "Magnons, by UppASD's linear spin-wave theory without anisotropy: their band is 14 meV wide, and long waves travel at 10 km/s in the fastest direction. Their speed in the slowest couldn't be settled.", "That fit is too poor for any of this to count as a value. Such a misfit comes from couplings of more than two spins, from orbitals that are filled differently in different orders, or from longer couplings than could be fitted.", "VASP's fit, in which it orders at 39 K, misses its own energies by over 6% of their range."], "run_times": {"this_calculation": ["UppASD, classical Heisenberg Monte Carlo temperature scan with the model's ground state and spin waves (2 spins and 4 couplings per cell, supercells of some thousands of spins): 17 s on 16 vCPUs (Intel Xeon)."]}}], "notes_on_the_results": {"notes": ["In this calculation it is an insulator, with a gap of 0.32 eV. That is judged on a k-mesh, between whose points so narrow a gap may close.", "All of one atom's couplings add up to: Cr +50.9 meV. In such a sum each counts as positive where it favours this order. The model fades them out between 7 and 14 Å, and each sum is of the faded ones, though the chief couplings are given whole. In the model, parallel spins lie 35 meV per spin above this order, with the structure held.", "In the model this order is stable against every small turn, so no spiral, canting or other order lies lower.", "The response is on a k-mesh of 120 points, with a smearing of 0.05 eV.", "For Cr, Mn, Fe and Ni, r²SCAN's couplings are usually too strong (judging by Alaei et al., arXiv:2504.15764). Classical spins order too low, which partly hides that in the temperature.", "The remaining notes are on the crystal's structure and ground state.", "Calculated moments can open a gap as narrow as this crystal's in one that is really a metal, as r²SCAN's do in TaSe₂, though a real gap may also be wider."]}, "run_times": {"this_property": ["Our DFT code, r²SCAN single point (12 atoms, 72 k-points, spin-polarised, light settings): 18 s on 4 vCPUs (AMD EPYC).", "Our DFT code, r²SCAN single point with exchange couplings (12 atoms, 120 k-points, spin-polarised): 4.5 min on 16 vCPUs (Intel Xeon).", "UppASD, classical Heisenberg Monte Carlo temperature scan with the model's ground state and spin waves (2 spins and 94 couplings per cell, supercells of some thousands of spins): 90 s on 2 vCPUs (AMD EPYC).", "Together these used 76 vCPU-minutes."]}}